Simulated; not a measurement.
{"title": "On bare β-Ga₂O₃(010), one Ga atom takes 3 Cl and then 1 CO", "sort": "ligand addition", "process": "A model of a step in thermal atomic layer etching. Materials and reagents are varied systematically, so this pair needn't be a known or workable etch.", "surface": "bare β-Ga₂O₃(010). The reacting atom is one of the top Ga atoms, chosen for its low coordination. It starts with 3 O as neighbours.", "notation": "Each energy is that of its equation's right side less the left, so it's negative where energy is released. What isn't in square brackets is a gas.", "series": [{"series": "On oxides, a metal atom takes 3 Cl and then 1 CO", "what_changes": "the surface", "here": "bare β-Ga₂O₃(010)"}, {"series": "On bare β-Ga₂O₃(010), one Ga atom takes 3 Cl and then 1 of a neutral base", "what_changes": "the ligand", "here": "CO"}, {"series": "On bare β-Ga₂O₃(010), one Ga atom takes 3 Cl and then one CO after another", "what_changes": "their number", "here": 1}], "method": {"slab": "The slab was cut from the bulk crystal, with 6 planes, of which the lowest 2 are held. Its back is bare and relaxed. For this record DFT relaxed all but the 40 held atoms of the slab's 120 (Ga₄₈O₇₂), in a periodic cell of 11.59 by 12.21 Å at 104° (1.37 nm²) that is 27.5 Å high.", "dft": "Plane-wave PAW DFT in our DFT code, with a cutoff of 570 eV (around which the plane waves fade out), the Γ point alone, Gaussian smearing of 0.02 eV and a dipole correction. Each gas is one molecule in a box, at the same cutoff. Structures were converged on r²SCAN+rVV10's own forces, to 0.03 eV/Å unless a doubt says otherwise, by our optimiser, in which a learned potential only chooses the next point. Each energy is then a single point with a search for lower electronic states, magnetic ones included. The values in HSE06-D3(BJ), rev-vdW-DF2, RPBE and ωB97M-V are such single points on r²SCAN+rVV10's structures, and not those methods' own minima or saddles. RPBE has no dispersion term, so can put a state that dispersion binds, as it does a large adsorbed molecule, far too high.", "search": "Each changed surface was searched with the potential PET-MAD-S 1.6, learned from r²SCAN without spin, with D3(BJ) added, in 576 to 912 relaxations from random starts, short hot dynamics, ligands placed anew, hops of anions and hops of protons. Only forms in which every ligand is whole and bonded to the reacting atom, and no other metal atom has moved by over 1.6 Å, were counted. Those counts include a deeper search, from new starts and with more moves of anions, for the surface with 3 Cl on its Ga atom and 3 H on its O atoms, the surface with 3 Cl and 1 CO on its Ga atom and 3 H on its O atoms and the surface without its Ga atom and with 3 H in its place. Some of its starts had the Cl and OH where other ligands' searches had put them. The vacancy was also searched without the limit on moves, which gained 0.1 eV at most. Molecules' shapes and spins were searched with the learned potential OrbMol-v2. DFT relaxed the lowest one or few of each, and its own lowest is given. A lower form may exist.", "crystal": "The bulk crystal is Ga₂O₃ in the space group C2/m, relaxed in r²SCAN+rVV10, with a 7×7×4 mesh of k-points."}, "known_errors": ["This sort of step hasn't been checked against measurements on surfaces.", "A search with twice the effort and another seed led DFT to a form of one of the changed surfaces over 0.1 eV lower in 11 of 46 repeated cases (by up to 1.33 eV). Those repeats were made without any deeper search. On halides, slabs with 1.5 to 2.1 times the atoms changed 12 cases' energies by 0.076 eV on average (2.1% of their mean size), and by at most 0.22. VASP, on the same structures and where it found the same total moments, changed 26 cases' energies by 0.035 eV on average (1.3% of their mean size), and by at most 0.18. A finer k-mesh changed 24 cases' energies by 0.007 eV on average (0.2% of their mean size), and by at most 0.08.", "With two or more ligands on the atom, one search alone can miss a far lower form. ", "Molecules and crystals passed our check of the changes between like cases, against measured or tabulated enthalpies, which include the vibrations that these energies lack. r²SCAN+rVV10's mean errors, with their shares of the enthalpies' mean size, were 0.17 eV (5%) for 19 sublimations of halides, 0.10 eV (9%) for 13 gaseous dimers and adducts, 0.31 eV (33%) for 9 gas reactions that each exchange two to four F for Cl (half of it from InF₃ alone) and 0.33 eV (35%) for 4 reactions that form gaseous acetylacetonates. In the first two groups its values mostly lie above the enthalpies. On r²SCAN+rVV10's structures the four shares were 4, 8, 50 and 52% in HSE06-D3(BJ); 11, 10, 39 and 46% in rev-vdW-DF2; 43, 42, 41 and 53% in RPBE; 4, 5, 35 and 24% in ωB97M-V.", "Energies are electronic ones, extrapolated to no smearing, with no zero-point, thermal or entropy terms and no spin–orbit coupling. They hold for this slab and coverage, and the slab's size wasn't varied for this case.", "These are differences between minima. No barrier was calculated, nor any decomposition of the ligands, and each gas is the one written molecule, though some would condense or form larger ones."], "values": [{"quantity": "energy to take up the last ligand", "definition": "[the surface with 3 Cl on its Ga atom and 3 H on its O atoms] + CO → [the surface with 3 Cl and 1 CO on its Ga atom and 3 H on its O atoms]", "eV": {"r²SCAN+rVV10": 0.17, "HSE06-D3(BJ)": 0.21, "rev-vdW-DF2": 0.18, "RPBE": 0.47, "ωB97M-V": 0.23}, "agreement": "The 4 methods with dispersion agree on the sign, and span 0.06 eV, or 35% of r²SCAN+rVV10's value. RPBE, without dispersion, has the same sign as r²SCAN+rVV10."}, {"quantity": "energy for the atom to leave with its ligands", "definition": "[the surface with 3 Cl and 1 CO on its Ga atom and 3 H on its O atoms] → [the surface without its Ga atom and with 3 H in its place] + GaCl₃(CO)", "eV": {"r²SCAN+rVV10": 3.23, "HSE06-D3(BJ)": 3.22, "rev-vdW-DF2": 2.66, "RPBE": 1.1, "ωB97M-V": 3.16}, "agreement": "The 4 methods with dispersion agree on the sign, and span 0.57 eV, or 18% of r²SCAN+rVV10's value. RPBE, without dispersion, has the same sign as r²SCAN+rVV10."}, {"quantity": "energy of the whole removal from this site", "definition": "[the starting surface] + 3 HCl + CO → [the surface without its Ga atom and with 3 H in its place] + GaCl₃(CO)", "eV": {"r²SCAN+rVV10": -4.33, "HSE06-D3(BJ)": -4.35, "rev-vdW-DF2": -4.03, "RPBE": -4.09, "ωB97M-V": -4.19}, "agreement": "The 4 methods with dispersion agree on the sign, and span 0.32 eV, or 7% of r²SCAN+rVV10's value. RPBE, without dispersion, has the same sign as r²SCAN+rVV10."}, {"quantity": "energy of the whole removal from the bulk crystal", "definition": "[one Ga atom's share of the bulk crystal] + 3 HCl + CO → GaCl₃(CO) + 1.5 H₂O", "eV": {"r²SCAN+rVV10": -0.35, "HSE06-D3(BJ)": -0.47, "rev-vdW-DF2": -0.5, "RPBE": -1.17, "ωB97M-V": -0.26}, "agreement": "The 4 methods with dispersion agree on the sign, and span 0.24 eV, or 69% of r²SCAN+rVV10's value. RPBE, without dispersion, has the same sign as r²SCAN+rVV10."}], "notes": ["In the search for the surface with 3 Cl on its Ga atom and 3 H on its O atoms, the learned potential met a form 0.38 eV below its own lowest, in which a ligand was no longer bonded to the reacting atom, and which DFT didn't calculate. That form was passed over, so the state may be metastable.", "With 3 Cl, 1 of the surface's own O has changed site. That state's energy includes this, on which the methods can differ much.", "With 3 Cl, the Ga atom has moved 3.7 Å from its site, and is already partly removed.", "In the search for the surface with 3 Cl and 1 CO on its Ga atom and 3 H on its O atoms, the learned potential met a form 1.00 eV below its own lowest, in which a ligand broke up or bonded to another atom than a metal's, and which DFT didn't calculate (DFT met a form 0.35 eV lower in which a ligand broke up or bonded to another atom than a metal's). That form was passed over, so the state may be metastable.", "With 3 Cl and 1 CO, 2 of the surface's own O have changed site. That state's energy includes this, on which the methods can differ much.", "With 3 Cl and 1 CO, the Ga atom has moved 4.3 Å from its site, and is already partly removed.", "With 3 Cl and 1 CO, a ligand is mainly bonded to a neighbouring Ga atom.", "Around the vacancy, 1 of the surface's own O has changed site. That state's energy includes this, on which the methods can differ much."], "states": {"about": "All of these are r²SCAN+rVV10's, unless a key names another method. An atom's number is its place in the cell, and a bonded neighbour is any atom within about 1.3 times the sum of the covalent radii. A slab's gap and edges are those of the whole thin slab at its k-points, surface states and underside included, so they aren't the material's own. Where a molecule has no bound empty level, its LUMO is a state of its box. The dipole is the whole cell's, and is positive where its positive end is on top. Numbers differ from state to state. Positions are those of the reacting atom, its ligands and their bonded neighbours, or of the atoms around a vacancy, with the vacuum along +z.", "each": [{"state": "the starting surface", "formula": "Ga₄₈O₇₂", "bonded_neighbours_Å": {"Ga104": "O111 1.73, O116 1.79, O98 1.83"}, "bonds_that_tie_it_to_the_surface_Å": {"Ga104": [1.73, 1.79, 1.83]}, "bader_charges_e": {"Ga104": 1.85}, "gap_eV": {"r²SCAN+rVV10": 1.92, "HSE06-D3(BJ)": 3.11}, "band_edges_from_the_vacuum_eV": {"r²SCAN+rVV10": {"highest_filled": -6.41, "lowest_empty": -4.48}, "HSE06-D3(BJ)": {"highest_filled": -7.19, "lowest_empty": -4.08}}, "dipole_e_Å": 0.0, "positions_Å": "O98 4.44 11.78 12.22; Ga104 4.29 10.41 13.43; O111 2.68 9.92 13.80; O116 5.84 9.57 13.76"}, {"state": "the surface with 3 Cl on its Ga atom and 3 H on its O atoms", "formula": "Ga₄₈H₃O₇₂Cl₃", "other_starts_relaxed_by_dft_lie_higher_by_eV": [0.0, 0.07, 1.61, 1.69, 1.82, 1.85], "bonded_neighbours_Å": {"Ga104": "O112 1.86, O116 1.97, Cl126 2.23, Cl125 2.30, Cl123 2.35", "H121": "O111 0.97", "H122": "O98 0.97", "H124": "O118 1.02"}, "bonds_that_tie_it_to_the_surface_Å": {"Ga104": [1.86, 1.97]}, "ligands'_bonds_to_metal_atoms_Å": ["Cl: Cl123–Ga103 2.58, Cl123–Ga104 2.35", "Cl: Cl125–Ga102 2.33, Cl125–Ga104 2.30", "Cl: Cl126–Ga104 2.23, Cl126–Ga108 2.65"], "rise_from_its_starting_place_Å": 1.65, "bader_charges_e": {"Ga104": 1.8, "Cl123": -0.63, "Cl125": -0.58, "Cl126": -0.59, "sum over the ligands": -1.79}, "gap_eV": {"r²SCAN+rVV10": 2.03, "HSE06-D3(BJ)": 3.22}, "dipole_e_Å": -0.04}, {"state": "the surface with 3 Cl and 1 CO on its Ga atom and 3 H on its O atoms", "formula": "Ga₄₈CH₃O₇₃Cl₃", "other_starts_relaxed_by_dft_lie_higher_by_eV": [0.0, 0.0, 0.63, 1.54, 1.54, 1.63], "bonded_neighbours_Å": {"Ga104": "O116 1.82, O112 1.86, C127 2.29, Cl122 2.30, Cl125 2.40", "H121": "O111 0.97", "H124": "O118 1.04", "H126": "O98 0.99"}, "bonds_that_tie_it_to_the_surface_Å": {"Ga104": [1.82, 1.86]}, "ligands'_bonds_to_metal_atoms_Å": ["Cl: Cl122–Ga104 2.30, Cl122–Ga107 2.60", "Cl: Cl123–Ga102 2.20, Cl123–Ga104 2.85", "Cl: Cl125–Ga103 2.40, Cl125–Ga104 2.40", "CO: C127–Ga104 2.29"], "rise_from_its_starting_place_Å": 1.82, "bader_charges_e": {"Ga104": 1.86, "Cl122": -0.62, "Cl123": -0.62, "Cl125": -0.61, "C127": 1.2, "sum over the ligands": -1.81}, "gap_eV": {"r²SCAN+rVV10": 2.05, "HSE06-D3(BJ)": 3.24}, "band_edges_from_the_vacuum_eV": {"r²SCAN+rVV10": {"highest_filled": -6.26, "lowest_empty": -4.22}, "HSE06-D3(BJ)": {"highest_filled": -7.09, "lowest_empty": -3.86}}, "dipole_e_Å": 0.12, "positions_Å": "O98 4.42 11.80 12.24; Ga102 7.10 12.91 13.83; Ga103 10.40 10.90 13.96; Ga104 8.06 9.32 15.26; Ga107 11.42 7.77 13.51; O111 11.88 11.91 14.85; O112 8.68 10.02 13.65; O116 6.44 8.52 14.99; O118 6.00 5.80 13.75; H121 11.49 12.48 15.53; Cl122 9.75 7.77 15.49; Cl123 6.33 11.58 15.39; H124 7.01 5.71 13.94; Cl125 9.50 10.99 16.19; H126 5.38 11.72 12.45; C127 7.24 9.05 17.37; O128 6.64 8.83 18.30"}, {"state": "CO", "formula": "CO", "bader_charges_e": {"C1": 1.21}}, {"state": "the surface without its Ga atom and with 3 H in its place", "formula": "Ga₄₇H₃O₇₂", "other_starts_relaxed_by_dft_lie_higher_by_eV": [0.09, 0.23], "bonded_neighbours_Å": {"H120": "O98 0.98", "H121": "O110 0.97", "H122": "O115 0.97", "O98": "H120 0.98, Ga64 1.88, Ga88 1.96", "O115": "H122 0.97, Ga107 1.87, Ga86 2.17", "Ga85": "O99 1.89, O71 1.91, O93 1.95, O75 1.95, O114 1.97", "Ga88": "O109 1.82, O70 1.94, O98 1.96, O96 1.98, O113 2.21", "Ga86": "O111 1.84, O72 1.92, O94 2.00, O100 2.02, O115 2.17", "Ga101": "O109 1.77, O112 1.84, O99 1.89, O110 1.98", "O110": "H121 0.97, Ga103 1.92, Ga101 1.98", "Ga103": "O111 1.78, O97 1.87, O114 1.88, O110 1.92"}, "gap_eV": {"r²SCAN+rVV10": 1.98, "HSE06-D3(BJ)": 3.16}, "dipole_e_Å": 0.21, "positions_Å": "Ga85 4.27 -1.89 12.07; Ga86 -1.05 -1.86 12.46; Ga88 6.83 1.89 12.49; O98 7.34 0.01 12.24; Ga101 4.10 1.10 13.76; Ga103 1.73 -1.05 13.75; O110 2.80 0.09 14.86; O115 -2.55 -2.35 13.94; H120 8.28 -0.10 12.50; H121 2.26 0.84 15.15; H122 -1.97 -2.25 14.71"}, {"state": "GaCl₃(CO)", "formula": "GaCOCl₃", "bonded_neighbours_Å": {"Ga1": "Cl2 2.13, Cl3 2.13, Cl4 2.13, C5 2.26"}, "bader_charges_e": {"Ga1": 1.65, "Cl2": -0.57, "Cl3": -0.57, "Cl4": -0.57, "C5": 1.19}, "homo_lumo_gap_eV": {"r²SCAN+rVV10": 4.47, "HSE06-D3(BJ)": 5.68}, "positions_Å": "Ga1 8.26 8.59 7.52; Cl2 6.39 9.12 6.66; Cl3 9.08 9.85 9.02; Cl4 9.58 7.36 6.40; C5 7.48 6.98 8.90; O6 7.10 6.18 9.59"}, {"state": "HCl", "formula": "HCl", "bonded_neighbours_Å": {"H1": "Cl2 1.28"}, "bader_charges_e": {"H1": 0.29, "Cl2": -0.29}}, {"state": "H₂O", "formula": "H₂O", "bonded_neighbours_Å": {"H1": "O2 0.96"}, "bader_charges_e": {"H1": 0.57, "O2": -1.14}}]}, "run_times": ["r²SCAN+rVV10 relaxation in our DFT code, with the learned potential PET-MAD choosing the steps, 24 runs (120 to 128 atoms): 52 to 303 s each on 16 vCPUs (AMD EPYC, Intel Xeon).", "r²SCAN+rVV10 single point in our DFT code, with a search for lower electronic states, 24 runs (120 to 128 atoms): 66 to 282 s each on 16 vCPUs (AMD EPYC, AMD EPYC 9755, Intel Xeon).", "search for low forms with the learned potential PET-MAD and D3(BJ), 23 runs (122 to 150 atoms): 727 to 3,626 s each on 16 vCPUs (AMD EPYC, Intel Xeon).", "search for low forms with the learned potential PET-MAD and D3(BJ) (120 atoms): 2,287 s on 32 vCPUs (AMD EPYC).", "rev-vdW-DF2 single point in our DFT code, with a search for lower electronic states, 5 runs (120 to 128 atoms): 42 to 101 s each on 16 vCPUs (AMD EPYC, AMD EPYC 9755, Intel Xeon).", "RPBE single point in our DFT code, with a search for lower electronic states, 5 runs (120 to 128 atoms): 30 to 53 s each on 16 vCPUs (AMD EPYC, Intel Xeon).", "HSE06-D3(BJ) single point in our DFT code, with a search for lower electronic states, 2 runs (120 to 122 atoms): 12 to 14 s each on one H200.", "ωB97M-V single point in our DFT code, with a search for lower electronic states, 2 runs (120 to 122 atoms): 27 to 41 s each on one H200.", "HSE06-D3(BJ) single point in our DFT code, with a search for lower electronic states (126 atoms): 613 s on 16 vCPUs (Intel Xeon).", "ωB97M-V single point in our DFT code, with a search for lower electronic states (126 atoms): 1,811 s on 16 vCPUs (Intel Xeon).", "HSE06-D3(BJ) single point in our DFT code, with a search for lower electronic states, 2 runs (122 to 128 atoms): 21 to 23 s each on one H100.", "ωB97M-V single point in our DFT code, with a search for lower electronic states, 2 runs (122 to 128 atoms): 35 to 39 s each on one H100.", "search for a molecule's low forms with the learned potential OrbMol-v2, 4 runs (2 to 6 atoms): 7 to 10 s each on 8 vCPUs (AMD EPYC).", "r²SCAN+rVV10 relaxation of a molecule in our DFT code, with the learned potential OrbMol-v2 choosing the steps, 4 runs (2 to 6 atoms): 11 to 34 s each on 16 vCPUs (AMD EPYC).", "r²SCAN+rVV10 single point of a molecule in our DFT code, with a search for lower electronic states, 4 runs (2 to 6 atoms): 32 to 113 s each on 8 vCPUs (AMD EPYC, Intel Xeon).", "rev-vdW-DF2 single point of a molecule in our DFT code, with a search for lower electronic states, 4 runs (2 to 6 atoms): 18 to 33 s each on 8 vCPUs (AMD EPYC, Intel Xeon).", "RPBE single point of a molecule in our DFT code, with a search for lower electronic states, 4 runs (2 to 6 atoms): 9 to 18 s each on 8 vCPUs (AMD EPYC, Intel Xeon).", "HSE06-D3(BJ) single point of a molecule in our DFT code, with a search for lower electronic states, 3 runs (2 to 3 atoms): 17 to 20 s each on 8 vCPUs (AMD EPYC).", "ωB97M-V single point of a molecule in our DFT code, with a search for lower electronic states, 3 runs (2 to 3 atoms): 60 to 92 s each on 8 vCPUs (AMD EPYC).", "HSE06-D3(BJ) single point of a molecule in our DFT code, with a search for lower electronic states (6 atoms): 36 s on 16 vCPUs (AMD EPYC).", "ωB97M-V single point of a molecule in our DFT code, with a search for lower electronic states (6 atoms): 141 s on 16 vCPUs (Intel Xeon).", "r²SCAN+rVV10 single point of the bulk crystal in our DFT code, with a search for lower electronic states (10 atoms): 12 s on 16 vCPUs (AMD EPYC).", "rev-vdW-DF2 single point of the bulk crystal in our DFT code, with a search for lower electronic states (10 atoms): 10 s on 16 vCPUs (AMD EPYC).", "RPBE single point of the bulk crystal in our DFT code, with a search for lower electronic states (10 atoms): 10 s on 16 vCPUs (AMD EPYC).", "HSE06-D3(BJ) single point of the bulk crystal in our DFT code, with a search for lower electronic states (10 atoms): 19 s on one H100.", "ωB97M-V single point of the bulk crystal in our DFT code, with a search for lower electronic states (10 atoms): 25 s on one H100."]}